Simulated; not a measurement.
{"step": "Ni(acac)2* → Ni(CH3C(O)CHC(CH2)O)(acac)* + H*", "covered_by": "CH3*, 6 in the cell, or 3.9 a nm²", "abbreviations": {"acac": "acetylacetonate, C5H7O2"}, "face": "NiSi(111)", "about": "Part of a network of reactions for the thermal atomic layer deposition of NiSi on itself. The slab was cut from the crystal at rev-vdW-DF2's lattice (a = 5.156, b = 3.364, c = 5.600 Å), and is 8.2 Å thick, with its lowest 57% of atoms held and Ni and Si outermost. In rev-vdW-DF2 it had the lowest surface energy, by only 1 to 3%, of 39 endings of 9 low-index faces that aren't polar, each in its smallest cell, at chemical potentials midway between those of the film's equilibria with its two neighbouring solids. In rev-vdW-DF2's tests of this slab with Cl, CO and an adatom, a finer k-mesh than the energies' moved an energy of adsorption by up to 0.01 eV (0.8%), a wider cell (where the site was the same) by 0.009 eV (0.7%), and more held layers by 0.03 eV (2.3%), where the percentages are of those energies' mean size.", "method": "Plane-wave PAW DFT in our DFT code. rev-vdW-DF2 made the structures and vibrations, from starts that learned potentials proposed, and r²SCAN+rVV10, optB88-vdW and RPBE are single points on those structures. optB88-vdW is close kin to rev-vdW-DF2, so their agreement shows little. RPBE has no dispersion, so it binds large fragments too weakly, to the slab and to each other. A star marks what is adsorbed. Energies are electronic, with no zero-point energy unless they say so. PET-MAD ran with D3 dispersion. The slab is Ni56Si64, with its lowest 68 atoms held, in a cell of 1.54 nm² by 27.5 Å, with a dipole correction. Its k-mesh is 2×2 shifted for structures and 3×3 shifted for energies, which are extrapolated from a Gaussian smearing of 0.2 eV. Each energy had a search for lower electronic states. rev-vdW-DF2's also tested for a magnet, and the other methods have spin only where it found one. In a bond or a structure the slab's atoms are marked (s) and the layer's (l), and z is from the slab's highest atom under the layer alone. Atoms count as bonded within 1.22 times the sum of their covalent radii plus 0.1 Å, and hollows of different stacking aren't told apart. Wavenumbers are with the slab held still, so by the reduced mass the stretch of a bond to one of its atoms is too low, by up to about half where that atom is much the lighter. The layer is held still too, so the stretch of a heavy atom's bond to one of its light atoms can be several times too low. The layer's copies are spectators, and whatever the equation names is added to them. Every structure has that same count, which stay whole on the slab but are arranged anew, and its energy is taken against the layer alone, as its own search arranged it, which needn't be the lowest way. What is added can squeeze the spectators into the rest of a small cell, which can cost more than on a wide face at this coverage. Only a metal atom that is added, bare or in a complex, may bond to spectators, and not if one of its ligands is their like. Any other bond to one counts as another species, and so as another step. Whether such a layer would form, or last at a process's temperature, isn't tested here. Each reactant and product is at its lowest found, in a cell of its own with the whole layer. But Ni(acac)2* was sought by landing the free molecule, so a lower form may lie behind a barrier. A path may pass through such a form, and the values still count from the given one.", "the_layer_alone_in_rev-vdW-DF2": {"copies_by_their_bonds": {"C to 1 Si": 6}}, "search": "The learned potential PET-MAD began 18 scans and 40 guesses with the bonds half made, tried tops in 112 further arrangements of the spectators, and refined the lowest. DFT tried 3 of its lowest paths, and a lower one may exist. Moves between sites, of the spectators too, are taken to be faster than the step.", "known_errors": ["Against 15 barriers of small molecules on Ru, Rh, Ir and NiAl, derived from measurements (three are those of functionals that match molecular beams, one of them RPBE), the mean absolute error was 0.41 eV (46% of the mean size) in rev-vdW-DF2, 0.50 (55%) in r²SCAN+rVV10, 0.35 (39%) in optB88-vdW and 0.16 (18%) in RPBE. On average rev-vdW-DF2 put the 7 from the gas 0.56 eV (77%) too low, the 5 splittings on the surface 0.29 eV (31%) too low and the 3 recombinations 0.28 eV (22%) too high. In rev-vdW-DF2, 29 differences between them of over 0.2 eV (0.87 on average) were 58% off, and 86% had the right sign. So rev-vdW-DF2 missed our pass mark (0.2 eV and 25%, with differences under 50% off and 85% right in sign). RPBE met it. Trends between faces are barely tested. No measured case had a halogen, a precursor or a large ligand, or was on Mo or a silicide.", "In all 26 whole reactions that were checked against tabulated enthalpies (of metal halides, carbonyls and RuO₄), all four methods put the way from the gaseous precursor to the film too far uphill, by a mean 1.6 to 1.9 eV a molecule (47% to 57% of the mean size). Their spread doesn't show this error, and how it's shared among the steps is unknown.", "That check is of clean faces. Among spectators only two values were checked, water's binding among O on Ru and CO's barrier to burning among O on Rh (with 0.44 of a layer, against the measured 0.5), and the mean absolute error was 0.18 eV (20% of the mean size) in rev-vdW-DF2, 0.33 (37%) in r²SCAN+rVV10, 0.18 (21%) in optB88-vdW and 0.27 (30%) in RPBE. These are too few for a pass.", "A lower arrangement may exist. A fragment that is no step's reactant has seldom had such a start.", "Of 161 random states and tops on covered faces, a search twice as long from another seed found one lower by over 0.1 eV for 29 (18%), by 1.12 eV at most, and only a higher one for 25. It found one for 1 of the 2 that had none.", "In 14 random cases with no spin in the narrower cells, VASP's r²SCAN+rVV10 gave the saddles' heights over their two ends within 0.008 eV of this program's on average (1.0% of their mean size), and 0.04 eV at worst."], "outcome": "The top is a saddle that was converged on DFT's forces, with a negative curvature along its mode. DFT relaxations from its two sides gave the structures before and after it. Those could stop at 0.05 eV/Å, so either may be a shelf and no true minimum.", "top_above_the_reactants_eV": {"covered": {"rev-vdW-DF2": 1.15, "r²SCAN+rVV10": 1.23, "optB88-vdW": 1.17, "RPBE": 1.3, "range": "0.15 eV, 12% of their mean size (0.08 eV without RPBE)"}, "clean": {"rev-vdW-DF2": 0.47, "r²SCAN+rVV10": 0.49, "optB88-vdW": 0.64, "RPBE": 0.74}}, "top_above_the_free_molecule_eV": {"covered": {"rev-vdW-DF2": -0.24, "r²SCAN+rVV10": -0.48, "optB88-vdW": -0.41, "RPBE": 2.68, "range": "3.16 eV, 332% of their mean size (0.24 eV without RPBE)", "signs": "differ, but only by RPBE's"}, "clean": {"rev-vdW-DF2": -2.0, "r²SCAN+rVV10": -2.37, "optB88-vdW": -2.01, "RPBE": 0.74}}, "rise_of_the_top_from_the_clean_face_eV": {"rev-vdW-DF2": 1.76, "r²SCAN+rVV10": 1.9, "optB88-vdW": 1.6, "RPBE": 1.94, "range": "0.34 eV, 19% of their mean size (0.30 eV without RPBE)", "signs": "agree"}, "rates": {"about": "By transition-state theory, at kT/h over the highest in free energy of the top and the two sides, with no tunnelling, diffusion or count of equivalent paths. Where two fragments meet, a constant is per site, and is to be multiplied by both coverages. The adsorbate's atoms vibrate harmonically on a rigid slab, with imaginary modes and those under 50 cm⁻¹ raised to that, which understates the entropy of what is loosely bound. They leave out the layer's own vibrations and the entropy of its arrangements. The products apart have no energy here, so no rise to them is counted.", "°C": [200, 300, 400], "forward": {"rev-vdW-DF2_zero_point_change_to_the_top_eV": -0.19, "rev-vdW-DF2_prefactor_over_the_top_at_300_°C_per_s": "3.4e+12", "log10_rate_constant_per_s": {"rev-vdW-DF2": [2.2, 4.0, 5.3], "r²SCAN+rVV10": [1.4, 3.3, 4.8], "optB88-vdW": [2.0, 3.8, 5.2], "RPBE": [0.6, 2.8, 4.3], "range": [1.6, 1.2, 1.0], "range_without_RPBE": [0.8, 0.7, 0.5]}}, "from_the_gas": {"about": "Of an ideal gas that is trapped at every collision, and then either leaves or takes this step, on 15 sites a nm². It assumes a free way to where the path begins, which may be a ready hole in the layer, so the real chance may be orders of magnitude lower.", "collisions_per_site_and_s_at_10_Pa": [5000.0, 4600.0, 4200.0], "log10_chance_per_collision_if_the_way_in_is_free": {"rev-vdW-DF2": [-4.1, -4.7, -5.1], "r²SCAN+rVV10": [-1.5, -2.6, -3.4], "optB88-vdW": [-2.3, -3.3, -3.9], "RPBE": [-35.2, -30.4, -27.0], "range": [33.7, 27.8, 23.6], "range_without_RPBE": [2.6, 2.1, 1.7]}}}, "in_rev-vdW-DF2": {"apart": {"Ni(acac)2*": "C to 1 Si; O to 1 Si (×2); C to 1 Ni (×2)"}, "along_the_path": {"before": {"eV_against_the_top_on_the_structures_mesh": -1.16, "parting_C11–H12_Å": 1.1, "bonded": "C to 1 Si; O to 1 Si (×2); C to 1 Ni (×2)"}, "top": {"eV_against_the_top_on_the_structures_mesh": 0.0, "parting_C11–H12_Å": 1.77, "bonded": "C to 1 Si; O to 1 Si (×2); C to 1 Ni; H to 1 Ni"}, "after": {"eV_against_the_top_on_the_structures_mesh": -0.45, "parting_C11–H12_Å": 4.17, "bonded": "C to 1 Si; O to 1 Si (×2); C to 1 Ni; H to 1 Ni and 1 Si"}}, "at_the_top": {"bonds_to_the_slab_Å": {"C6–Si(s)": [1.95], "O7–Si(s)": [1.79], "C8–Ni(s)": [2.12], "H12–Ni(s)": [1.62], "O15–Si(s)": [1.82]}, "own_bonds_Å": {"C2–C6": 1.52, "Ni1–O7": 1.92, "C6–O7": 1.47, "C6–C8": 1.54, "C8–C10": 1.43, "C10–C11": 1.38, "Ni1–O15": 1.93, "C10–O15": 1.41, "C16–C20": 1.51, "Ni1–O21": 1.83, "C20–O21": 1.29, "C20–C22": 1.4, "C22–C24": 1.4, "C24–C25": 1.5, "Ni1–O29": 1.83, "C24–O29": 1.28}, "bader_charge_e": -1.9, "bader_charges_e": {"Ni1": 0.97, "C2": 0.04, "C6": -0.15, "O7": -1.23, "C8": -0.15, "C10": 0.4, "C11": -0.06, "O15": -1.25, "C16": 0.02, "C20": 0.72, "O21": -1.07, "C22": -0.05, "C24": 0.74, "C25": 0.02, "O29": -1.08}, "work_function_eV": {"the_layer_alone": 4.24, "with_it": 3.56}, "wavenumbers_cm-1": "617i 43 53 58 74 81 98 101 109 155 174 177 187 202 238 247 260 290 297 318 327 345 358 396 428 455 462 491 498 514 535 537 604 632 651 656 683 713 732 766 787 802 839 870 917 934 940 971 1003 1008 1012 1016 1019 1070 1090 1107 1175 1218 1255 1271 1345 1347 1347 1386 1388 1416 1419 1422 1423 1433 1443 1507 1522 1531 2921 2947 2951 2992 3000 3006 3008 3048 3050 3050 3066 3115 3196", "to_the_nearest_spectators_Å": ["H3–H(l) 2.14", "H18–H(l) 2.30", "H14–C(l) 2.43"], "structure_Å": "Ni1 0.00 0.00 2.33; C2 3.41 -0.14 2.95; H3 3.62 0.93 2.93; H4 2.72 -0.34 3.79; H5 4.34 -0.69 3.13; C6 2.77 -0.60 1.65; O7 1.64 0.31 1.39; C8 2.36 -2.09 1.73; H9 3.13 -2.65 2.27; C10 1.03 -2.46 2.08; C11 0.62 -3.66 2.61; H12 0.25 -4.35 1.02; H13 1.38 -4.31 3.07; H14 -0.41 -3.82 2.91; O15 0.03 -1.70 1.43; C16 0.06 3.05 5.10; H17 1.12 2.91 5.34; H18 -0.01 3.94 4.46; H19 -0.52 3.23 6.01; C20 -0.45 1.85 4.34; O21 0.27 1.51 3.33; C22 -1.62 1.20 4.75; H23 -2.16 1.60 5.60; C24 -2.16 0.09 4.08; C25 -3.47 -0.52 4.50; H26 -3.95 0.06 5.29; H27 -4.13 -0.58 3.63; H28 -3.30 -1.55 4.84; O29 -1.60 -0.49 3.07; Si(s) 3.68 -0.82 -0.06; Si(s) 1.14 0.90 -0.23; Ni(s) 2.43 -2.78 -0.28; Ni(s) 0.07 -4.30 -0.59; Si(s) 0.30 -1.94 -0.35; H(l) 4.93 2.23 1.84; H(l) -0.83 3.90 2.31; C(l) -2.57 -3.61 1.82"}}, "notes": ["The two faces' tops are bound in unlike ways, so their difference includes a change of path.", "In RPBE the reactant lies above the free molecule at this structure, so barriers and rates from that state mean little there."], "doubts": ["The barrier to getting through the layer from the gas has no estimate here, and may be what limits this step."], "run_times": ["a search for a fragment's layers with the learned potential PET-MAD (200 atoms): 7,613 s on 16 vCPUs (AMD EPYC).", "anneals by molecular dynamics, and relaxations with a learned potential, and not DFT (144 atoms): 77 s on one shared H100.", "relaxations with a learned potential, and not DFT (144 atoms): 1 s on one shared H100.", "rev-vdW-DF2 relaxation of a slab in our DFT code, 4 runs (144 atoms): 240 to 628 s each on 16 vCPUs (AMD EPYC, Intel Xeon).", "rev-vdW-DF2 single point on a slab in our DFT code, with a search for lower electronic states, 3 runs (144 to 173 atoms): 77 to 1,162 s each on 16 vCPUs (Intel Xeon).", "a search for a fragment's poses with the learned potential PET-MAD (149 atoms): 3,573 s on 16 vCPUs (AMD EPYC).", "a search for a step's saddles with the learned potential PET-MAD, 2 runs (149 to 173 atoms): 3,534 to 3,699 s each on 16 vCPUs (AMD EPYC).", "a search for a fragment's poses among spectators with the learned potential PET-MAD (173 atoms): 2,782 s on 16 vCPUs (Intel Xeon).", "rev-vdW-DF2 search for a saddle and its ends in our DFT code, with the learned potential PET-MAD choosing the steps (173 atoms): 3,609 s on 16 vCPUs (Intel Xeon).", "a run of our DFT code that needed more memory (144 atoms): 935 s on 16 vCPUs (Intel Xeon).", "rev-vdW-DF2 single point on a slab in our DFT code, with a search for lower electronic states (144 atoms): 274 s on 32 vCPUs (AMD EPYC).", "r²SCAN+rVV10 single point on a slab in our DFT code, with a search for lower electronic states, 2 runs (144 to 173 atoms): 329 to 590 s each on 16 vCPUs (AMD EPYC, Intel Xeon).", "optB88-vdW single point on a slab in our DFT code, with a search for lower electronic states, 2 runs (144 to 173 atoms): 105 to 161 s each on 16 vCPUs (AMD EPYC, Intel Xeon).", "RPBE single point on a slab in our DFT code, with a search for lower electronic states, 2 runs (144 to 173 atoms): 136 to 171 s each on 16 vCPUs (Intel Xeon).", "rev-vdW-DF2 force constants of an adsorbate by finite differences in our DFT code, 5 runs (173 atoms): 824 to 2,428 s each on 16 vCPUs (AMD EPYC, Intel Xeon)."]}